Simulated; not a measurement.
{"formula": "CaAgAuAl2", "space_group": "Imm2", "property": "Mössbauer parameters", "of": {"nucleus": "197Au"}, "method": {"name": "r²SCAN", "program": "dft", "known_error": "Those of linear gold(I) were 11 to 38% too small, and those of square-planar gold(III) up to 1.9 mm/s off, most of all where the measured one is near zero."}, "notes": ["Spin–orbit coupling is left out, which can move the gradients at and beside Au. In our tests it moved some heavy elements' by next to nothing, and Bi's in Bi₂Se₃ by over half.", "The line was fitted to shifts from −1.47 to +2.45 mm/s, so one outside that range may be further off."], "structure": {"cell": {"a": 4.036, "b": 4.329, "c": 11.739}, "sites": [["Ca", "2a", 0, 0, 0], ["Ag", "2b", 0, 0.5, 0.2498], ["Au", "2a", 0, 0, 0.4046], ["Al", "2a", 0, 0, 0.6168], ["Al", "2b", 0, 0.5, 0.7585]], "relaxed_in": "r²SCAN", "starting_structure": "a calculated one from the Alexandria database"}, "values": {"sites": {"Au": {"isomer_shift_mm_per_s": null, "quadrupole_splitting_mm_per_s": -1.86, "Vzz_1e21_V_per_m2": -17.5, "asymmetry": 0.03, "Vzz_axis": "along c (towards a neighbouring Al)"}}}, "ground_state": {"method": "r²SCAN", "program": "dft", "energy_above_hull_meV_per_atom": 99, "magnetic_order": "none"}, "notes_on_the_results": {"notes": ["The parameters are for atoms at rest. Velocities are for the γ ray of 77.3 keV. The splitting has the sign of eQVzz, for the ground level's tabulated quadrupole moment Q of +547 mb (Stone, IAEA, INDC(NDS)-0833, 2021).", "At Au the isomer shift comes out as +5.37 mm/s.", "By Löwdin's projections in the DFT code, Au's d orbitals hold 9.64 electrons, and dxy + dx²−y² − (dxz + dyz)/2 − dz² is +0.05, with z along the axis of Vzz. These counts move charge from anions to cations, so they compare only between sites with like neighbours, and to about 0.03 electron. A positive imbalance makes Vzz more positive, but uneven p orbitals, which aren't counted, often outweigh it.", "The isomer shift is against a source in Pt, from the density at the nucleus by a straight line that is fitted to the measured shifts of 12 sites. It misses those by nearly a fifth of their range, so the shift isn't given as a value."]}, "run_times": {"this_property": ["r²SCAN single point with electric field gradients (5 atoms, 3,840 k-points): 3.4 min on 4 vCPUs (Intel Xeon).", "r²SCAN single point with electric field gradients on a coarser k-mesh as a check (5 atoms, 1,920 k-points): 45 s on 4 vCPUs (Intel Xeon).", "r²SCAN single point (5 atoms, 864 k-points): 23 s on 4 vCPUs (AMD EPYC).", "Together these used 18 vCPU-minutes."]}}